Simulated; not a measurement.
{"formula": "CuSc5Te8", "space_group": "F-43m", "property": "Bader charges", "method": {"name": "r²SCAN+rVV10, with Bader's analysis of the density", "program": "our DFT code", "known_error": "In our tests on over 100 crystals, our DFT code's and VASP's mean charges of an element differed by 0.01 e in the median, and by about 0.3 e at most, in perchlorates, where our DFT code's match a calculation with all the electrons."}, "notes": ["Sites are numbered by element in the order of the structure's list, and are given only where an element's atoms differ by 0.05 e or more.", "A Bader charge is not an oxidation state: in a salt it's usually smaller, and in an alloy it also counts how the atoms share the space.", "Our own script averages the atoms' charges, and gives any maximum of the density on a bond between two like atoms of a non-metal or metalloid to those atoms.", "The values leave out spin–orbit coupling.", "The remaining notes are on the crystal's structure and ground state.", "r²SCAN+rVV10 puts Cu's and Ag's filled d levels too high, so such a compound's gap is typically 0.6 to 1.1 eV too narrow, and can close.", "With spin–orbit coupling a gap in r²SCAN+rVV10 is usually too narrow, so it needn't be nearer the real one than the gap without."], "structure": {"cell": {"a": 11.921}, "sites": [["Cu", "4a", 0, 0, 0], ["Sc", "4c", 0.25, 0.25, 0.25], ["Sc", "16e", 0.6316, 0.6316, 0.6316], ["Te", "16e", 0.3836, 0.3836, 0.3836], ["Te", "16e", 0.8739, 0.8739, 0.8739]], "relaxed_in": "r²SCAN+rVV10", "starting_structure": "a calculated one from the Alexandria database"}, "values": {"mean_charges_e": {"Cu": 0.3, "Sc": 1.69, "Te": -1.1}, "charges_of_unlike_sites_e": {"Te1": -1.15, "Te2": -1.04}, "mean_basin_volumes_Å3": {"Cu": 17.6, "Sc": 12.2, "Te": 43.1}}, "ground_state": {"method": "r²SCAN+rVV10", "program": "our DFT code", "energy_above_hull_meV_per_atom": 70, "magnetic_order": "none"}, "run_times": {"this_property": ["Our DFT code, r²SCAN+rVV10 single point with Bader charges (14 atoms, 5×5×5 k-mesh): 45 s on 4 vCPUs (AMD EPYC)."]}}